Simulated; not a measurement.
{"formula": "V6Ru5Rh", "space_group": "C2/m", "property": "altermagnetism and spin splitting", "method": {"name": "r²SCAN", "program": "dft", "known_error": "Its classing of a given order agreed with a second analysis for all 137 antiferromagnets in our tests, so it is as sure as the calculated order and structure."}, "notes": ["In the calculated order, spins are parallel out to 2.88 Å, and opposed in all of the V2–V2 pairs at 3.31 Å and in none at 3.80 Å. An element's sites are numbered as they come in the structure. The real crystal's pattern can be another.", "The remaining notes are on the crystal's structure and ground state.", "r²SCAN can give a metal moments that are too large, or that the real one lacks, and can choose the wrong order."], "structure": {"cell": {"a": 13.298, "b": 5.769, "c": 4.339, "beta": 103.83}, "sites": [["V", "4g", 0, 0.2466, 0], ["V", "8j", 0.1773, 0.2495, 0.632], ["Ru", "2c", 0, 0, 0.5], ["Ru", "4i", 0.157, 0, 0.1118], ["Ru", "4i", 0.3445, 0, 0.888], ["Rh", "2d", 0, 0.5, 0.5]], "relaxed_in": "r²SCAN", "starting_structure": "a calculated one from the Alexandria database"}, "values": {"is_altermagnet": false, "largest_spin_moment_within_a_sphere_μB": 0.67}, "ground_state": {"method": "r²SCAN", "program": "dft", "energy_above_hull_meV_per_atom": 27, "magnetic_order": "antiferromagnetic"}, "notes_on_the_results": {"notes": ["It isn't an altermagnet, since a translation takes one spin's atoms to the other's, which makes the two spins' bands the same at every k-point. None of the orders that were searched is one."]}}